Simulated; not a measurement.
{"formula": "Rb2GaSb2", "space_group": "Pnma", "property": "spin–orbit splittings at the band edges", "method": {"name": "r²SCAN with spin–orbit coupling", "program": "dft", "known_error": "In our tests on 11 semiconductors with no atom heavier than tellurium, r²SCAN's split-off energies were typically 5% under the measured ones (in Carrier and Wei, arXiv:cond-mat/0403409), while its gaps are usually too narrow, and its spin splittings have had only one test against measurement (Sakano et al., arXiv:1205.3005)."}, "notes": ["The bands, and so the gap, were made self-consistent with spin–orbit coupling, with no atom moved.", "The crystal has an inversion, which with time reversal keeps every level twofold, so no band's spins are split.", "Coordinates of k are in the reciprocal axes of the conventional cell.", "The remaining notes are on the crystal's structure and ground state.", "Without spin–orbit coupling, a narrow gap in r²SCAN+rVV10 of a compound of Sb, Te, Hg or Tl can be too wide as well as too narrow."], "values": {"r²SCAN_gap_without_the_coupling_eV": 1.15, "r²SCAN_gap_with_the_coupling_eV": 1.15, "valence_top_at": "near k = (0, 0, 0.33)", "conduction_bottom_at": "near k = (0, 0, 0.17)", "valence_spin_splitting_meV": 0, "valence_spin_splitting_coefficient_α_eV_Å": 0, "conduction_spin_splitting_meV": 0, "conduction_spin_splitting_coefficient_α_eV_Å": 0}, "structure": {"cell": {"a": 15.417, "b": 10.709, "c": 9.229}, "sites": [["Rb", "8d", 0.0192, 0.0337, 0.2205], ["Rb", "8d", 0.2278, 0.5345, 0.6102], ["Ga", "4c", 0.0921, 0.25, 0.6037], ["Ga", "4c", 0.3182, 0.25, 0.7797], ["Sb", "4c", 0.1537, 0.25, 0.8623], ["Sb", "4c", 0.1936, 0.25, 0.3833], ["Sb", "4c", 0.3619, 0.25, 0.5087], ["Sb", "4c", 0.434, 0.25, 0.986]], "relaxed_in": "r²SCAN+rVV10", "starting_structure": "a measured one from the Crystallography Open Database"}, "ground_state": {"method": "r²SCAN+rVV10", "program": "dft", "energy_above_hull_meV_per_atom": 0, "magnetic_order": "none"}, "notes_on_the_results": {"notes": ["Without the coupling, neither edge is a threefold level that lies clear of the other bands, so no split-off energy is given."]}, "run_times": {"this_property": ["r²SCAN single point (40 atoms, 8 k-points): 49 s on 4 vCPUs (Intel Xeon).", "r²SCAN single point (40 atoms, 36 k-points): 13 s on 16 vCPUs (AMD EPYC).", "r²SCAN single point with band energies, 2 runs (40 atoms, 8 k-points): 53 s (bands at 18 k-points) and 86 s (bands at 34 k-points) on 16 vCPUs (Intel Xeon).", "r²SCAN+SOC single point with band energies (40 atoms, 8 k-points, with a search for the band edges over many further k-points): 3.0 min on 16 vCPUs (Intel Xeon).", "Together these used 93 vCPU-minutes."]}}